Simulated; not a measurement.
{"material": "amorphous BeO on monolayer WS₂", "family": "amorphous insulators on monolayer channels", "design": {"channel": "WS2", "host": "Be", "guest": null, "share": 0.5, "nitrogen": 0}, "what": "one periodic stack of amorphous BeO and monolayer WS₂, with two interfaces", "formula": "Be84W12H8O88S24", "method": "A stack is periodic, with one perfect trigonal prismatic sheet of 12 formula units between the two faces of a film of the insulator. The film was melted and quenched alone by the learned potential PET-MAD, with every mass set to 25 u, and four hydrogens on each face, which extra anions balance (two H₂O in an oxide). Restraints kept it within 21 Å, the anions apart, and each hydrogen on an anion near its face. That potential, with D3's dispersion, laid the sheet on the film and set the stack's height. Then r²SCAN+rVV10 relaxed its atoms for up to about eight steps at Γ, and r²SCAN at one other k-point lined up the sheet and the film's middle by the potentials at their atoms. The insulator's edges are medians over 6 cells of the glass alone, which PET-MAD quenched and r²SCAN relaxed. They are from PBE0 with 1/ε∞ of exact exchange, in one snapshot of PET-MAD's zero-point and 300 K vibrations. The sheet is cut from the 2H crystal, as r²SCAN+rVV10 relaxes that. Its edges are the free sheet's in HSE06, each moved as spin–orbit coupling moves r²SCAN's. The code is our DFT code, but for the crystal, the spin–orbit shifts and the glass's ε∞, which are VASP's.", "check_against_measurements": {"summary": "This method failed its check, against 20 barriers for holes by photoemission on MoS₂ and WS₂ of one or more layers. A change of insulator was 1.31 eV off (root mean square), where 0.5 was allowed and predicting no change gives 1.28. The values were 1.0 eV off, and the worst, one each of TiO₂ and ZnO, 2.5 eV. Three changes of channel on silica were 0.95 eV off, against 0.57. Six conduction edges by internal photoemission were from 0.4 eV too low to 1.4 eV too high. These figures are from before hydrogen was tethered to the anions in the melt. The channel's gap, which the barrier for electrons subtracts, is unchecked, as are the density, the permittivity and the bonds.", "properties": {}}, "caveats": ["The barriers rest on the dipoles of the film's faces, which the potential and the assumed amount of hydrogen set, and the standard errors leave that out. The potential feels no long-range field, and nothing keeps a film unpolarised. So a stack's barriers are for the film's middle, between faces whose own can differ by 2 eV. An insulator that is grown on a sheet may meet it quite differently, and its screening of the sheet's gap isn't included.", "A stack has a gap if r²SCAN gives it over 0.3 eV at its one k-point. The others are averaged in, and the mean is unsound if they are the majority.", "By our own rule, a cell is partly crystallised if its cations' strongest Bragg peak is over half a perfect crystal's. Glassy ones have 0.15 to 0.4 of it, and some lie between.", "The hybrid's gaps of these glasses can miss those of real films by about 2 eV either way. Silica's is 9.9 eV against a measured 8.9 (Afanas'ev and Stesmans, 2000).", "The quick quench leaves defects in some films, such as molecules of water, or silicon with under four anions."], "this_stack": {"electron_barrier_ev": 4.037, "hole_barrier_ev": 2.209, "r2scan_gap_at_one_k_point_ev": 2.424}, "mean_of_all_stacks": {"electron_barrier_ev": 3.694, "hole_barrier_ev": 2.551, "percent_with_a_gap": 100.0}, "partly_crystallised": false, "strongest_bragg_peak_of_the_cations": 0.161, "closest_pair_across_without_hydrogen": {"atoms": "S–Be", "angstrom": 2.63}, "hydrogens_on_no_anion": 0, "oxygens_with_two_or_more_hydrogens": 0, "quench_ps": 15.3, "structure_from_learned_potential": {"lattice_angstrom": [[10.97, 0.0, 0.0], [-5.485, 9.5, 0.0], [0.0, 0.0, 23.208]], "sites_fractional": [["W", 0.1443, 0.6242, 0.0632], ["S", 0.8104, 0.2904, 0.996], ["S", 0.8098, 0.2902, 0.1301], ["W", 0.3114, 0.958, 0.0629], ["S", 0.9767, 0.6237, 0.9957], ["S", 0.9771, 0.6232, 0.13], ["W", 0.1434, 0.1247, 0.0638], ["S", 0.8104, 0.7909, 0.9962], ["S", 0.8106, 0.7894, 0.1304], ["W", 0.3105, 0.4578, 0.0638], ["S", 0.9766, 0.1233, 0.9963], ["S", 0.9773, 0.1235, 0.1315], ["W", 0.477, 0.7909, 0.0638], ["S", 0.1437, 0.457, 0.9962], ["S", 0.1435, 0.4582, 0.1308], ["W", 0.4772, 0.2916, 0.064], ["S", 0.1421, 0.9569, 0.9969], ["S", 0.1463, 0.9587, 0.1295], ["W", 0.6434, 0.6236, 0.0637], ["S", 0.3099, 0.2907, 0.9967], ["S", 0.3104, 0.2913, 0.1312], ["W", 0.8105, 0.9574, 0.0641], ["S", 0.4768, 0.6241, 0.9963], ["S", 0.4776, 0.6248, 0.1311], ["W", 0.6432, 0.1239, 0.0637], ["S", 0.3107, 0.791, 0.9957], ["S", 0.3103, 0.7917, 0.1305], ["W", 0.8099, 0.457, 0.0633], ["S", 0.4775, 0.126, 0.9964], ["S", 0.4765, 0.1245, 0.1311], ["W", 0.9769, 0.7902, 0.0635], ["S", 0.6433, 0.4571, 0.9965], ["S", 0.6443, 0.4578, 0.1313], ["W", 0.9771, 0.2901, 0.0636], ["S", 0.6434, 0.957, 0.9972], ["S", 0.6438, 0.9575, 0.1314], ["Be", 0.6707, 0.1038, 0.4808], ["Be", 0.2176, 0.0142, 0.647], ["O", 0.9211, 0.6864, 0.5477], ["O", 0.4778, 0.0054, 0.3044], ["Be", 0.573, 0.2792, 0.8702], ["Be", 0.5341, 0.1712, 0.523], ["Be", 0.8559, 0.2519, 0.5471], ["O", 0.0706, 0.9826, 0.6851], ["O", 0.4982, 0.173, 0.5885], ["Be", 0.7544, 0.9832, 0.8054], ["O", 0.4404, 0.2994, 0.8686], ["Be", 0.3624, 0.3238, 0.3856], ["O", 0.6234, 0.0486, 0.6605], ["Be", 0.3676, 0.6133, 0.7968], ["O", 0.5372, 0.1662, 0.7429], ["Be", 0.8311, 0.8002, 0.4548], ["O", 0.9817, 0.4738, 0.6668], ["Be", 0.0701, 0.7753, 0.5733], ["Be", 0.9896, 0.4015, 0.6105], ["Be", 0.9211, 0.2534, 0.7808], ["Be", 0.1264, 0.841, 0.2647], ["O", 0.8888, 0.7075, 0.4307], ["O", 0.2457, 0.0396, 0.8782], ["O", 0.1864, 0.4802, 0.3704], ["O", 0.8503, 0.0253, 0.6772], ["Be", 0.2795, 0.5022, 0.6067], ["Be", 0.1867, 0.6288, 0.3743], ["O", 0.6069, 0.3649, 0.2881], ["O", 0.565, 0.4324, 0.7793], ["O", 0.3626, 0.3954, 0.3228], ["O", 0.4279, 0.8957, 0.5975], ["O", 0.536, 0.3835, 0.3849], ["Be", 0.9076, 0.6029, 0.7586], ["O", 0.7385, 0.8382, 0.7916], ["O", 0.2035, 0.1353, 0.5008], ["Be", 0.6999, 0.5315, 0.837], ["O", 0.9776, 0.2351, 0.515], ["O", 0.5431, 0.9107, 0.3973], ["Be", 0.5388, 0.7129, 0.5777], ["O", 0.9869, 0.7021, 0.7059], ["O", 0.3799, 0.6059, 0.5598], ["Be", 0.0601, 0.455, 0.4201], ["Be", 0.9694, 0.8217, 0.679], ["Be", 0.7995, 0.131, 0.6615], ["O", 0.8825, 0.227, 0.6101], ["O", 0.1265, 0.6996, 0.2526], ["Be", 0.7163, 0.1372, 0.8536], ["O", 0.8564, 0.8106, 0.632], ["Be", 0.4128, 0.2485, 0.6], ["O", 0.0213, 0.8694, 0.234], ["Be", 0.6841, 0.7103, 0.645], ["O", 0.9695, 0.5334, 0.8009], ["O", 0.1075, 0.2382, 0.6975], ["Be", 0.569, 0.902, 0.6239], ["O", 0.7937, 0.9856, 0.3524], ["Be", 0.8483, 0.4096, 0.8372], ["O", 0.5695, 0.5362, 0.4772], ["Be", 0.2843, 0.8469, 0.6251], ["O", 0.0522, 0.0607, 0.314], ["Be", 0.4709, 0.4402, 0.8332], ["Be", 0.8486, 0.3846, 0.702], ["O", 0.2955, 0.5179, 0.6746], ["O", 0.7615, 0.0255, 0.8747], ["Be", 0.9097, 0.5921, 0.3961], ["O", 0.8149, 0.6492, 0.7953], ["O", 0.6108, 0.8696, 0.5496], ["O", 0.9239, 0.1059, 0.7847], ["Be", 0.3734, 0.1217, 0.4268], ["O", 0.8525, 0.8673, 0.5165], ["Be", 0.5387, 0.5128, 0.5421], ["Be", 0.4883, 0.0532, 0.6273], ["O", 0.8075, 0.4559, 0.358], ["O", 0.6429, 0.643, 0.5801], ["O", 0.0196, 0.1318, 0.4182], ["Be", 0.8255, 0.7542, 0.5651], ["O", 0.6016, 0.5774, 0.8671], ["Be", 0.6891, 0.5497, 0.7411], ["Be", 0.8631, 0.7535, 0.2432], ["Be", 0.4698, 0.8848, 0.5331], ["Be", 0.6363, 0.3343, 0.3547], ["O", 0.4769, 0.7003, 0.7524], ["O", 0.3772, 0.9913, 0.4035], ["O", 0.1542, 0.9369, 0.5834], ["O", 0.1432, 0.7147, 0.6141], ["O", 0.8074, 0.853, 0.2617], ["O", 0.1298, 0.3939, 0.5883], ["Be", 0.5462, 0.0471, 0.367], ["Be", 0.8086, 0.3192, 0.3851], ["Be", 0.9701, 0.9574, 0.2668], ["Be", 0.1245, 0.047, 0.5523], ["O", 0.7642, 0.0444, 0.4633], ["Be", 0.926, 0.1793, 0.4517], ["Be", 0.7193, 0.8707, 0.3073], ["O", 0.2495, 0.6518, 0.8052], ["O", 0.1794, 0.4995, 0.4761], ["O", 0.8444, 0.6122, 0.2572], ["O", 0.4219, 0.3648, 0.5594], ["Be", 0.3284, 0.9194, 0.3402], ["O", 0.3626, 0.9402, 0.7884], ["O", 0.4265, 0.6289, 0.4121], ["Be", 0.1724, 0.3928, 0.7098], ["Be", 0.8625, 0.6237, 0.4883], ["Be", 0.0391, 0.6315, 0.6618], ["Be", 0.518, 0.0487, 0.8079], ["O", 0.7192, 0.2344, 0.5185], ["O", 0.2102, 0.9388, 0.3132], ["Be", 0.2728, 0.4652, 0.3202], ["Be", 0.4281, 0.9109, 0.446], ["Be", 0.242, 0.6797, 0.2789], ["Be", 0.198, 0.3504, 0.8154], ["O", 0.3287, 0.9694, 0.6721], ["O", 0.8928, 0.4244, 0.2547], ["O", 0.0468, 0.1001, 0.5966], ["Be", 0.3505, 0.2815, 0.5009], ["Be", 0.4364, 0.6519, 0.6904], ["O", 0.6444, 0.0304, 0.7852], ["Be", 0.0186, 0.0785, 0.827], ["O", 0.3465, 0.4715, 0.82], ["O", 0.2988, 0.3506, 0.4421], ["O", 0.3554, 0.7818, 0.4884], ["O", 0.6917, 0.7986, 0.4371], ["O", 0.7534, 0.4425, 0.7243], ["O", 0.0978, 0.3863, 0.7751], ["Be", 0.1809, 0.0523, 0.3376], ["O", 0.2707, 0.1507, 0.3882], ["O", 0.5585, 0.7628, 0.3138], ["Be", 0.259, 0.795, 0.8114], ["Be", 0.5924, 0.4132, 0.4525], ["Be", 0.1507, 0.1596, 0.6553], ["Be", 0.0758, 0.404, 0.5236], ["Be", 0.699, 0.9376, 0.4084], ["Be", 0.7727, 0.4609, 0.2858], ["Be", 0.969, 0.5872, 0.2415], ["O", 0.9872, 0.9243, 0.8366], ["Be", 0.3061, 0.6336, 0.5066], ["O", 0.1314, 0.7827, 0.8482], ["O", 0.2958, 0.1803, 0.6441], ["Be", 0.6559, 0.1152, 0.7282], ["O", 0.7577, 0.4668, 0.4747], ["Be", 0.9688, 0.1084, 0.7202], ["Be", 0.2859, 0.1941, 0.8661], ["O", 0.6628, 0.649, 0.7059], ["Be", 0.0198, 0.2207, 0.5792], ["Be", 0.5606, 0.6479, 0.4407], ["O", 0.6526, 0.205, 0.3789], ["O", 0.8208, 0.2371, 0.7207], ["Be", 0.9547, 0.0673, 0.3609], ["Be", 0.1048, 0.5266, 0.7937], ["Be", 0.6033, 0.3279, 0.7501], ["Be", 0.1696, 0.1803, 0.4406], ["O", 0.3045, 0.7504, 0.3395], ["Be", 0.7332, 0.9042, 0.5032], ["Be", 0.9327, 0.9772, 0.6386], ["Be", 0.4593, 0.7574, 0.3678], ["O", 0.0527, 0.5953, 0.4037], ["O", 0.2772, 0.56, 0.2652], ["Be", 0.8127, 0.3941, 0.5108], ["O", 0.9205, 0.3129, 0.4204], ["Be", 0.1114, 0.91, 0.8555], ["O", 0.5148, 0.0252, 0.4959], ["O", 0.9478, 0.4332, 0.5459], ["O", 0.5706, 0.1369, 0.8647], ["O", 0.1609, 0.2083, 0.8428], ["O", 0.5507, 0.7573, 0.6458], ["Be", 0.5085, 0.4052, 0.3184], ["Be", 0.8484, 0.8035, 0.8101], ["O", 0.8523, 0.2754, 0.8358], ["Be", 0.2853, 0.485, 0.428], ["Be", 0.3908, 0.0227, 0.7321], ["O", 0.7228, 0.415, 0.8629], ["O", 0.4721, 0.2388, 0.475], ["Be", 0.63, 0.7377, 0.7499], ["H", 0.4903, 0.0844, 0.2819], ["H", 0.8622, 0.3569, 0.224], ["H", 0.2514, 0.5161, 0.2278], ["H", 0.5145, 0.6974, 0.2829], ["H", 0.3276, 0.0302, 0.8844], ["H", 0.5901, 0.5688, 0.9081], ["H", 0.701, 0.9498, 0.8998], ["H", 0.0522, 0.6874, 0.8427]]}, "structure_after_r2scan": {"lattice_angstrom": [[10.97, 0.0, 0.0], [-5.485, 9.5, 0.0], [0.0, 0.0, 23.208]], "sites_fractional": [["W", 0.1431, 0.5505, 0.0635], ["S", 0.8096, 0.2177, 0.9961], ["S", 0.8087, 0.2165, 0.1318], ["W", 0.3104, 0.8834, 0.0626], ["S", 0.9756, 0.5493, 0.9958], ["S", 0.9764, 0.5515, 0.1305], ["W", 0.1425, 0.0498, 0.064], ["S", 0.8088, 0.7165, 0.996], ["S", 0.8102, 0.7181, 0.1305], ["W", 0.3089, 0.3832, 0.0651], ["S", 0.9765, 0.0509, 0.9959], ["S", 0.9758, 0.0502, 0.1315], ["W", 0.4761, 0.7165, 0.064], ["S", 0.1431, 0.3831, 0.9965], ["S", 0.1416, 0.3838, 0.1319], ["W", 0.4758, 0.2167, 0.0646], ["S", 0.1423, 0.8836, 0.9956], ["S", 0.1461, 0.8835, 0.1296], ["W", 0.6424, 0.5494, 0.0643], ["S", 0.309, 0.2179, 0.9977], ["S", 0.3085, 0.2155, 0.1325], ["W", 0.8097, 0.8843, 0.0636], ["S", 0.4748, 0.5486, 0.9973], ["S", 0.4767, 0.5507, 0.1324], ["W", 0.643, 0.0507, 0.0637], ["S", 0.3099, 0.7158, 0.9954], ["S", 0.31, 0.7179, 0.131], ["W", 0.8088, 0.3831, 0.0641], ["S", 0.4767, 0.0515, 0.9961], ["S", 0.4756, 0.0489, 0.1315], ["W", 0.9768, 0.7174, 0.0632], ["S", 0.6415, 0.3824, 0.9969], ["S", 0.643, 0.3833, 0.1323], ["W", 0.9754, 0.2168, 0.0639], ["S", 0.6419, 0.8826, 0.9965], ["S", 0.643, 0.884, 0.1314], ["Be", 0.6703, 0.1171, 0.4806], ["Be", 0.2172, 0.0297, 0.647], ["O", 0.9209, 0.7012, 0.5471], ["O", 0.479, 0.0194, 0.3033], ["Be", 0.5736, 0.3009, 0.871], ["Be", 0.5323, 0.185, 0.5224], ["Be", 0.8566, 0.2663, 0.5468], ["O", 0.071, 0.9981, 0.6854], ["O", 0.4983, 0.1889, 0.5882], ["Be", 0.7535, 0.0021, 0.8059], ["O", 0.4398, 0.3199, 0.8696], ["Be", 0.3607, 0.3349, 0.3848], ["O", 0.6234, 0.0652, 0.6604], ["Be", 0.3678, 0.632, 0.7964], ["O", 0.5359, 0.1837, 0.7428], ["Be", 0.8309, 0.8143, 0.4539], ["O", 0.9828, 0.489, 0.6667], ["Be", 0.0708, 0.7901, 0.5722], ["Be", 0.991, 0.4173, 0.6103], ["Be", 0.9207, 0.2719, 0.7817], ["Be", 0.1267, 0.8499, 0.2631], ["O", 0.8878, 0.7207, 0.4301], ["O", 0.2442, 0.0571, 0.8805], ["O", 0.185, 0.4925, 0.369], ["O", 0.851, 0.0418, 0.6781], ["Be", 0.2804, 0.5183, 0.6063], ["Be", 0.1874, 0.6429, 0.3731], ["O", 0.6049, 0.3729, 0.288], ["O", 0.5669, 0.4509, 0.7794], ["O", 0.3605, 0.4045, 0.3215], ["O", 0.428, 0.9125, 0.597], ["O", 0.535, 0.3965, 0.3845], ["Be", 0.9099, 0.6225, 0.7583], ["O", 0.7385, 0.8578, 0.7913], ["O", 0.2019, 0.1492, 0.5005], ["Be", 0.7006, 0.5512, 0.8363], ["O", 0.9781, 0.2487, 0.5145], ["O", 0.5431, 0.9242, 0.3964], ["Be", 0.5393, 0.7293, 0.5772], ["O", 0.9894, 0.7188, 0.7052], ["O", 0.3808, 0.6211, 0.5592], ["Be", 0.06, 0.4698, 0.4194], ["Be", 0.9699, 0.8375, 0.6789], ["Be", 0.7998, 0.1469, 0.6614], ["O", 0.8837, 0.2426, 0.6101], ["O", 0.1283, 0.7083, 0.2511], ["Be", 0.7152, 0.1566, 0.8548], ["O", 0.8571, 0.8274, 0.6316], ["Be", 0.413, 0.2646, 0.6002], ["O", 0.0207, 0.877, 0.2323], ["Be", 0.685, 0.7271, 0.6447], ["O", 0.9695, 0.551, 0.8009], ["O", 0.1082, 0.2549, 0.6985], ["Be", 0.5681, 0.9185, 0.6243], ["O", 0.7931, 0.9981, 0.3501], ["Be", 0.8485, 0.429, 0.838], ["O", 0.5691, 0.5505, 0.4769], ["Be", 0.284, 0.8632, 0.6244], ["O", 0.0497, 0.0675, 0.3126], ["Be", 0.4707, 0.459, 0.8325], ["Be", 0.8482, 0.401, 0.7013], ["O", 0.2956, 0.5346, 0.6744], ["O", 0.7584, 0.0429, 0.8761], ["Be", 0.9099, 0.6066, 0.3953], ["O", 0.8164, 0.6688, 0.7944], ["O", 0.6105, 0.885, 0.5485], ["O", 0.9235, 0.1248, 0.7858], ["Be", 0.3717, 0.1331, 0.4261], ["O", 0.8526, 0.8829, 0.5156], ["Be", 0.5372, 0.5282, 0.5419], ["Be", 0.4891, 0.07, 0.6272], ["O", 0.8062, 0.4682, 0.358], ["O", 0.6431, 0.659, 0.5799], ["O", 0.0187, 0.1453, 0.4165], ["Be", 0.8264, 0.7709, 0.5645], ["O", 0.6025, 0.5986, 0.8658], ["Be", 0.6902, 0.5681, 0.7407], ["Be", 0.8635, 0.7567, 0.2413], ["Be", 0.4691, 0.8993, 0.5323], ["Be", 0.6345, 0.3467, 0.3549], ["O", 0.4768, 0.7189, 0.7519], ["O", 0.3754, 0.0031, 0.4026], ["O", 0.1544, 0.9517, 0.5833], ["O", 0.1438, 0.7296, 0.6134], ["O", 0.8046, 0.8527, 0.2619], ["O", 0.1311, 0.4094, 0.5877], ["Be", 0.5465, 0.0605, 0.3661], ["Be", 0.8055, 0.3331, 0.3874], ["Be", 0.967, 0.9606, 0.2664], ["Be", 0.123, 0.0609, 0.5521], ["O", 0.764, 0.0586, 0.4619], ["Be", 0.9263, 0.193, 0.4508], ["Be", 0.719, 0.8788, 0.3063], ["O", 0.2497, 0.6701, 0.8056], ["O", 0.1792, 0.5137, 0.4752], ["O", 0.8463, 0.6142, 0.2535], ["O", 0.4212, 0.3793, 0.5591], ["Be", 0.3284, 0.9322, 0.3389], ["O", 0.3616, 0.9591, 0.7892], ["O", 0.4254, 0.6416, 0.4114], ["Be", 0.1728, 0.4103, 0.7099], ["Be", 0.8614, 0.6371, 0.4878], ["Be", 0.0412, 0.6469, 0.6617], ["Be", 0.5174, 0.0695, 0.8081], ["O", 0.7194, 0.2477, 0.5185], ["O", 0.2092, 0.949, 0.3117], ["Be", 0.2716, 0.4748, 0.3195], ["Be", 0.4271, 0.9245, 0.4452], ["Be", 0.2467, 0.6924, 0.2774], ["Be", 0.1978, 0.3682, 0.8155], ["O", 0.3281, 0.9846, 0.6721], ["O", 0.8905, 0.4264, 0.2547], ["O", 0.0476, 0.1155, 0.597], ["Be", 0.3493, 0.2946, 0.5007], ["Be", 0.4361, 0.6693, 0.6901], ["O", 0.6437, 0.0497, 0.7857], ["Be", 0.0184, 0.097, 0.8279], ["O", 0.3463, 0.4896, 0.819], ["O", 0.2973, 0.3632, 0.441], ["O", 0.3537, 0.7959, 0.4879], ["O", 0.6914, 0.812, 0.4356], ["O", 0.7533, 0.4598, 0.7232], ["O", 0.0974, 0.4043, 0.7754], ["Be", 0.1802, 0.0629, 0.3362], ["O", 0.2697, 0.1621, 0.387], ["O", 0.5577, 0.7748, 0.3129], ["Be", 0.2576, 0.8128, 0.8115], ["Be", 0.5906, 0.4266, 0.4523], ["Be", 0.152, 0.1766, 0.6561], ["Be", 0.0763, 0.4182, 0.5228], ["Be", 0.6995, 0.9514, 0.4067], ["Be", 0.7709, 0.4672, 0.2855], ["Be", 0.9726, 0.5897, 0.2443], ["O", 0.9872, 0.9429, 0.8369], ["Be", 0.3065, 0.648, 0.5057], ["O", 0.1303, 0.8007, 0.8482], ["O", 0.2965, 0.1964, 0.6445], ["Be", 0.6558, 0.1332, 0.7285], ["O", 0.7568, 0.4796, 0.4746], ["Be", 0.9681, 0.1265, 0.7213], ["Be", 0.2853, 0.2123, 0.8675], ["O", 0.6626, 0.6668, 0.7058], ["Be", 0.0206, 0.2353, 0.5789], ["Be", 0.5604, 0.6614, 0.4396], ["O", 0.6513, 0.2177, 0.3796], ["O", 0.8207, 0.2542, 0.721], ["Be", 0.9541, 0.078, 0.3593], ["Be", 0.1051, 0.5447, 0.7941], ["Be", 0.6026, 0.3458, 0.7489], ["Be", 0.1677, 0.1924, 0.4399], ["O", 0.3055, 0.7632, 0.338], ["Be", 0.733, 0.9192, 0.5023], ["Be", 0.9342, 0.9941, 0.6395], ["Be", 0.46, 0.7705, 0.3672], ["O", 0.0532, 0.6103, 0.4022], ["O", 0.2767, 0.5686, 0.2647], ["Be", 0.8116, 0.4079, 0.5115], ["O", 0.9208, 0.3278, 0.42], ["Be", 0.1112, 0.9284, 0.8559], ["O", 0.5143, 0.0396, 0.495], ["O", 0.9476, 0.4474, 0.5455], ["O", 0.5701, 0.1579, 0.8651], ["O", 0.1607, 0.2268, 0.8437], ["O", 0.5512, 0.7746, 0.6456], ["Be", 0.5057, 0.4132, 0.3174], ["Be", 0.8488, 0.8229, 0.8096], ["O", 0.852, 0.2942, 0.8368], ["Be", 0.2846, 0.4977, 0.4269], ["Be", 0.3886, 0.0398, 0.7323], ["O", 0.7243, 0.4364, 0.8635], ["O", 0.4701, 0.2514, 0.4745], ["Be", 0.6302, 0.7571, 0.7494], ["H", 0.4922, 0.0995, 0.2813], ["H", 0.9267, 0.3738, 0.2738], ["H", 0.2669, 0.5301, 0.2266], ["H", 0.5168, 0.7002, 0.2851], ["H", 0.3273, 0.0484, 0.8845], ["H", 0.5899, 0.5898, 0.9068], ["H", 0.6926, 0.9621, 0.8979], ["H", 0.0502, 0.7058, 0.8424]]}, "definitions": "The barrier for holes is the channel's valence edge less the insulator's, and that for electrons is the insulator's conduction edge less the channel's. By our own rule, the glass's valence edge passes over one filled level for every 20 anions, which in oxides usually puts it 0.2 to 0.7 eV under the highest, and with nitrogen can put it further. Its conduction edge passes over up to as many empty levels that are spread over fewer than ten atoms.", "run_times": ["r²SCAN and HSE06 on the channel in our DFT code, 2 runs (3 to 12 atoms): 22 to 28 s each on 16 vCPUs (AMD EPYC, Intel Xeon).", "melt, quench and vibrations of the glass with PET-MAD, 6 runs (152 atoms): 3,662 to 5,825 s each on 4 vCPUs (AMD EPYC).", "r²SCAN relaxation of the glass in our DFT code, 6 runs (152 atoms): 61 to 230 s each on 16 vCPUs (AMD EPYC, Intel Xeon).", "levels of the glass in our DFT code, once with HSE06 and twice with dielectric-dependent PBE0, 6 runs (152 atoms): 126 to 235 s each on 16 vCPUs (AMD EPYC, Intel Xeon).", "melt and quench of the film with PET-MAD, 16 runs (180 atoms): 1,250 to 4,261 s each on 4 vCPUs (AMD EPYC, Intel Xeon).", "relaxation of the sheet on the film with PET-MAD and D3, 16 runs (216 atoms): 903 to 1,410 s each on 4 vCPUs (AMD EPYC).", "r²SCAN+rVV10 relaxation of the stack in our DFT code, 16 runs (216 atoms): 51 to 96 s each on 16 vCPUs (AMD EPYC, Intel Xeon)."]}